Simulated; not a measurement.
{"formula": "Rb6ZnFeO5", "space_group": "Cm", "property": "electric field gradients and quadrupole couplings", "method": {"name": "r²SCAN+U (U = 2.5 eV on Fe)", "program": "dft", "known_error": "In our tests on 74 crystals, none a known magnet or with a U, 83 quadrupole couplings lay typically 10% from the measured ones, but small ones can be far off, and in four salts with nearly degenerate d orbitals Fe's Mössbauer splittings were mostly 1.6 to 3 times too large."}, "notes": ["The gradients are for atoms at rest. Vzz is the tensor's principal value of largest size. A coupling is the size of eQVzz/h, for the isotope's tabulated quadrupole moment Q (Stone, IAEA, INDC(NDS)-0833, 2021). A site's number counts its element's sites in the structure's order.", "The gradients are those of the magnetic state, whose order, uneven filling of the orbitals or slight distortion can give a site a gradient or an asymmetry that the structure's symmetry forbids. Where it makes a site's atoms differ, the largest is given. An NQR line leaves out the hyperfine field of that order, which would split it.", "The remaining notes are on the crystal's structure and ground state.", "In our tests on oxides, the gap in r²SCAN with a U missed measured ones by 0.5 eV on average, and was about as often too wide as too narrow.", "r²SCAN+U can choose the wrong magnetic order, or give one to a crystal that really has none."], "caution": "Some of these results are doubtful; see the notes after them.", "structure": {"cell": {"a": 7.136, "b": 11.894, "c": 6.908, "beta": 93.73}, "sites": [["Rb", "2a", 0, 0, 0], ["Rb", "2a", 0.2913, 0, 0.6476], ["Rb", "4b", 0.1298, 0.2613, 0.326], ["Rb", "4b", 0.1374, 0.2885, 0.8235], ["Zn", "2a", 0.4268, 0, 0.1547], ["Fe", "2a", 0.8293, 0, 0.52], ["O", "2a", 0.5859, 0, 0.3905], ["O", "4b", 0.338, 0.1368, 0.0498], ["O", "4b", 0.4421, 0.3652, 0.6005]], "relaxed_in": "r²SCAN+U (U = 2.5 eV on Fe)", "starting_structure": "a calculated one from the Open Quantum Materials Database"}, "values": {"sites": {"Rb1": {"Vzz_1e21_V_per_m2": -3.98, "asymmetry": 0.33, "isotope": "87Rb", "quadrupole_coupling_size_MHz": 12.8, "highest_NQR_line_MHz": 6.54}, "Rb2": {"Vzz_1e21_V_per_m2": -5.93, "asymmetry": 0.85, "isotope": "87Rb", "quadrupole_coupling_size_MHz": 19.2, "highest_NQR_line_MHz": 10.7}, "Rb3": {"Vzz_1e21_V_per_m2": -3.47, "asymmetry": 0.7, "isotope": "87Rb", "quadrupole_coupling_size_MHz": 11.2, "highest_NQR_line_MHz": 6.03}, "Rb4": {"Vzz_1e21_V_per_m2": -4.42, "asymmetry": 0.5, "isotope": "87Rb", "quadrupole_coupling_size_MHz": 14.3, "highest_NQR_line_MHz": 7.44}, "Zn": {"Vzz_1e21_V_per_m2": 20.3, "asymmetry": 0.21, "Vzz_axis": "at 88° to its shortest bond (to O)", "isotope": "67Zn", "quadrupole_coupling_size_MHz": 60.0, "highest_NQR_line_MHz": 17.8}, "Fe": {"Vzz_1e21_V_per_m2": 7.49, "asymmetry": 0.43}, "O1": {"Vzz_1e21_V_per_m2": -5.47, "asymmetry": 0.98, "isotope": "17O", "quadrupole_coupling_size_MHz": 3.38, "highest_NQR_line_MHz": 0.898}, "O2": {"Vzz_1e21_V_per_m2": 5.17, "asymmetry": 0.42, "isotope": "17O", "quadrupole_coupling_size_MHz": 3.2, "highest_NQR_line_MHz": 0.929}, "O3": {"Vzz_1e21_V_per_m2": -1.63, "asymmetry": 0.86, "isotope": "17O", "quadrupole_coupling_size_MHz": 1.01, "highest_NQR_line_MHz": 0.273}}}, "ground_state": {"method": "r²SCAN+U", "program": "dft", "energy_above_hull_meV_per_atom": 5, "magnetic_order": "antiferromagnetic"}, "notes_on_the_results": {"notes": ["Where the asymmetry is near 1, Vzz's sign and axis say little.", "The remaining notes are on the crystal's structure and ground state.", "The electrons with a U may settle in several states, and this is the lowest that a search found in this cell."]}, "run_times": {"this_property": ["r²SCAN+U single point with electric field gradients (26 atoms, 80 k-points, spin-polarised): 25 s on 16 vCPUs (AMD EPYC)."]}}